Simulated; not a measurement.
{"formula": "RbIr(PO4)2", "space_group": "R-3", "property": "band gap", "method": {"name": "HSE06, without phonons or spin–orbit coupling", "program": "The DFT code (and the DFT code for the ground state's spin–orbit coupling)", "known_error": "In our one test on a magnet of a 4d or 5d metal HSE06's gap was about 2 eV wider than the measured one, and in 44 magnetic insulators of 3d metals it missed by 0.7 eV on average."}, "notes": ["The least direct gap is taken within one spin.", "HSE06's band edges were sought on its k-mesh, at points where the ground state's bands lie at or near their edges, and where its own levels pointed to a narrower gap. So a place that symmetry doesn't fix is usually taken from those bands, and is only rough.", "HSE06 with spin–orbit coupling isn't set up here for magnets.", "Spin–orbit coupling, which is left out, may change this gap.", "An atomic sphere holds only a third to three quarters of a 4d or 5d ion's spin.", "Coordinates of k are in the reciprocal axes of the conventional cell.", "The remaining notes are on the crystal's structure and ground state.", "The ground state's two gaps alone don't show whether spin–orbit coupling has inverted the bands.", "Without a U, r²SCAN can turn an insulating oxide or halide with moments into a metal.", "The magnetic orders were compared without spin–orbit coupling, which is strong on Ir, and can change which is lowest.", "r²SCAN can give a metal moments that are too large, or that the real one lacks, and can choose the wrong order."], "caution": "Some of these results are doubtful; see the notes after them.", "structure": {"cell": {"a": 4.789, "c": 26.158}, "sites": [["Rb", "3a", 0, 0, 0], ["Ir", "3b", 0, 0, 0.5], ["P", "6c", 0, 0, 0.2318], ["O", "6c", 0, 0, 0.2886], ["O", "18f", 0.0158, 0.3781, 0.877]], "relaxed_in": "r²SCAN", "starting_structure": "a calculated one, made by putting other elements into a structure from the Materials Project or the Crystallography Open Database and relaxing it with the learned potential PET-OMat"}, "values": {"band_gap_eV": 1.06, "gap_type": "indirect", "valence_top_at": "near k = (0.56, −0.26, 0.57)", "conduction_bottom_at": "Γ", "least_direct_gap_eV": 1.2, "least_direct_gap_at": "near k = (0.48, −0.2, 0.51)", "band_gap_with_spin_orbit_eV": null, "sizes_of_the_largest_moments_within_atomic_spheres_μB": {"Ir": 0.87}}, "ground_state": {"method": "r²SCAN", "program": "The DFT code, and the DFT code for spin–orbit coupling, in r²SCAN's locally collinear form", "energy_above_hull_meV_per_atom": 13, "band_gap_eV": 0.0, "band_gap_with_spin_orbit_eV": 0.1, "magnetic_order": "ferromagnetic", "kind_of_order_is_decided_in_this_method": false}, "notes_on_the_results": {"notes": ["Both edges belong to the minority spin.", "HSE06 can hold up moments and open a false gap in a compound of a 4d or 5d metal that is really a metal, as many ruthenates and molybdates are.", "The structure was relaxed as a metal's, since r²SCAN leaves it no gap.", "The remaining notes are on the crystal's structure and ground state.", "The magnetic order is undecided, since the lowest states are too close to rank with confidence.", "By the formula's charges, its Ir has four 5d electrons, and in an octahedron spin–orbit coupling usually leaves such an ion with no moment (J = 0). So the real crystal may well have no moments on Ir, and no order of them. In our tests K₂OsBr₆ and Ba₂YIrO₆ kept their moments even with the coupling, though both are really non-magnetic (Warzanowski et al., doi:10.1103/PhysRevB.108.125120, 2023; and Hammerath et al., arXiv:1707.06027, 2017).", "The run with the coupling has a gap of 0.10 eV, and the ground state has none without it, where one under 0.05 eV counts as none. The run with the coupling was started afresh, and also from larger moments. The starts ended within 0.1 meV per atom of each other, and the first is given.", "With spin–orbit coupling, Ir's spin density can point many ways within each atom, and r²SCAN has no unique form for that. The run with it takes the locally collinear form, which follows the spin's direction at each point. The gap and Ir's spin can depend strongly on that choice, and on the code. The projected form, which is the DFT code's default and takes only the spin along one axis, tends to give narrower gaps, and the multicollinear form wider ones. None is known to be the most accurate."]}, "run_times": {"this_property": ["HSE06 single point with band energies, 3 runs (12 atoms, 96 k-points, spin-polarised): from 2.1 min (bands at 14 k-points) to 4.1 min (bands at 9 k-points) on 16 vCPUs (Intel Xeon), summing to 8.3 min."]}}